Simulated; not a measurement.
{"formula": "K2Mg3SiP4", "space_group": "C222", "property": "Bader charges", "method": {"name": "r²SCAN, with Bader's analysis of the density", "program": "our DFT code", "known_error": "In our tests on over 100 crystals, our DFT code's and VASP's mean charges of an element differed by 0.01 e in the median, and by about 0.3 e at most, in perchlorates, where our DFT code's match a calculation with all the electrons."}, "notes": ["A Bader charge is not an oxidation state: in a salt it's usually smaller, and in an alloy it also counts how the atoms share the space.", "Our own script averages the atoms' charges, and gives any maximum of the density on a bond between two like atoms of a non-metal or metalloid to those atoms.", "The remaining notes are on the crystal's structure and ground state.", "The gap in r²SCAN is typically 20 to 30% too narrow, by our tests."], "values": {"mean_charges_e": {"K": 0.83, "Mg": 1.61, "Si": 1.64, "P": -2.03}, "mean_basin_volumes_Å3": {"K": 23.5, "Mg": 6.3, "Si": 10.9, "P": 41.4}}, "structure": {"cell": {"a": 5.907, "b": 13.879, "c": 5.921}, "sites": [["K", "4k", 0.25, 0.25, 0.2652], ["Mg", "2a", 0, 0, 0], ["Mg", "2b", 0, 0.5, 0], ["Mg", "2c", 0.5, 0, 0.5], ["Si", "2d", 0, 0, 0.5], ["P", "8l", 0.2239, 0.0987, 0.7244]], "relaxed_in": "r²SCAN", "starting_structure": "a calculated one, made by putting other elements into a structure from the Materials Project or the Crystallography Open Database and relaxing it with the learned potential PET-OMat"}, "ground_state": {"method": "r²SCAN", "program": "our DFT code", "energy_above_hull_meV_per_atom": 29, "magnetic_order": "none"}, "run_times": {"this_property": ["Our DFT code, r²SCAN single point with Bader charges (10 atoms, 160 k-points): 34 s on 4 vCPUs (Intel Xeon)."]}}